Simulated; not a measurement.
{"material": "amorphous SiO₂/largely crystalline HfO₂ with an oxide layer of 75% P and 25% Pa", "family": "dipole layers between amorphous silica and largely crystalline hafnia", "design": {"dopant": "P", "codopant": "Pa", "share": 25}, "added_cations_1e14_per_cm2": {"P": 5.44, "Pa": 1.81}, "method": "Learned potentials made this structure. NEP89 quenched the two films, and PET-MAD relaxed them, and then, with every mass set to 25 u, melted the middle of the stack at 5000 K, held it at 3200 K for 4.5 ps, cooled it to 1400 K in 9 ps and then to 100 K, and relaxed it. r²SCAN at 500 eV (PAW, Γ point, dipole correction) then relaxed it for up to 12 steps, towards 0.12 eV/Å. Atoms tagged 0 stayed where the potentials put them, and those tagged 2 moved as one body. The undoped stacks' and crystalline oxides' values were calculated beforehand in the DFT code, with the same PAW files. A threshold shift is the vacuum step of a blank, which is the same stack with a layer of HfO₂, less this stack's. In trials with P alone, no chain of bonds joined the silica to the hafnia in 3 of 16 cells. The shift of such a cell is that of two separate faces with the oxide between them, and not of a bonded gate stack.", "check_against_measurements": "This method missed its check: for six elements, differences between mean shifts were 0.32 V off, where 0.25 was allowed and predicting no change gives 0.44. That supports a large change's direction, and not its size. The other quantities are unchecked. No measured shift was compared for P. No measured shift was compared for Pa.", "limits": "There is no silicon channel, gate metal or fixed charge, and the layer was put at the interface by hand. The potentials have no explicit long-range electrostatics. PET-MAD's energies favour large dipoles more than r²SCAN's do, so it probably exaggerates differences between layers. The slab's free faces can set its gap. The melt's height is fixed by an assumed volume for each oxide, which the added thickness mostly repeats.", "note": "This is one small glass. Its step scatters from glass to glass by 0.6 to 1.2 V, depending on the layer, so only the mean of many is a prediction. A state's shares are as the DFT code divides it among the atoms, and another division would give other shares.", "zero_of_the_shifts": "The blank only adds HfO₂ to HfO₂, which should shift nothing, yet its vacuum step lies 0.26 ± 0.05 V from that of the stack with no layer, for an unknown cause. So the zero of these shifts is unsure by about that much, and those from the blank were mostly more negative than the measured ones.", "threshold_shift_of_all_cells_V": {"mean": -0.594, "standard_error": 0.094, "cells": 126, "mean_from_the_stack_with_no_layer": -0.326}, "r2SCAN": {"vacuum_step_hafnia_less_silica_eV": 0.683, "slab_gap_eV": 2.307, "highest_filled_state_shares": {"Si": 0.0, "O": 0.96, "Hf": 0.04, "P": 0.0, "Pa": 0.0}, "lowest_empty_state_shares": {"Si": 0.0, "O": 0.1, "Hf": 0.0, "P": 0.0, "Pa": 0.89}, "threshold_shift_V": -1.644, "largest_force_left_eV_per_angstrom": 0.084, "dopants": {"P": {"effective_coordination_number": 3.91, "oxygen_bond_angstrom": 1.535, "share_of_its_oxygens_on_Si": 0.22, "share_of_its_oxygens_on_Hf": 0.43}, "Pa": {"effective_coordination_number": 6.34, "oxygen_bond_angstrom": 2.246, "share_of_its_oxygens_on_Si": 0.07, "share_of_its_oxygens_on_Hf": 0.6}}, "Si_O_Si_bridges": 45, "oxygens_on_one_Si": 6, "O_O_bonds": 0}, "structure_from_the_learned_potentials": {"cell_angstrom": [10.5, 10.5, 30.0], "elements": "Si O Si O O Si Si O Si O O O O Si O Si O O O O Si O Si O O Si Si Si O O O O Si O O Si O O O Si O O O Si O Si O O O O O O O Si Si O O O O O O O Si Si Si O Si O O Si O O Hf Hf Hf Hf Hf O O O Hf Hf O Hf Hf O O O O O O Hf O O O O O O Hf Hf O Hf O O O O O O Hf O O O Hf O Hf O Hf Hf O O O O O Hf O Hf O O O O O Hf Hf O Hf Hf O O O O O O O O P O O P O O O O O O O P O Pa O P P O O O Pa O O O O O O P", "tags": "1111001010010000000001011110000101010010101000101011001100011111111100112221222221112211211212121111121211121212221211212212121212211221211121221111111111111111111111111111", "positions_angstrom": [[6.971, 4.746, 8.893], [4.108, 3.446, 11.656], [1.211, 1.09, 10.867], [5.066, 10.298, 16.367], [0.617, 8.298, 5.614], [5.634, 7.336, 8.295], [5.178, 4.541, 11.16], [6.863, 6.361, 8.744], [8.121, 9.013, 12.442], [8.092, 10.269, 7.69], [0.619, 5.64, 5.75], [4.958, 7.944, 9.611], [3.835, 1.949, 5.124], [0.667, 4.243, 6.58], [4.625, 6.351, 7.469], [8.202, 0.136, 6.096], [4.425, 3.103, 7.365], [7.179, 9.641, 5.284], [0.771, 4.534, 8.178], [8.822, 2.155, 8.325], [4.677, 1.736, 8.204], [2.52, 1.394, 11.777], [8.435, 2.931, 6.958], [2.914, 9.419, 9.07], [5.565, 4.275, 9.589], [2.874, 6.192, 11.386], [3.972, 1.909, 11.267], [1.352, 7.004, 6.21], [7.817, 1.752, 5.973], [5.42, 7.312, 5.122], [9.778, 3.491, 6.258], [1.54, 1.34, 9.267], [3.579, 0.453, 5.767], [8.14, 2.543, 12.083], [2.006, 3.444, 6.147], [3.677, 8.653, 10.244], [9.753, 10.49, 5.616], [1.272, 7.04, 7.843], [2.644, 7.753, 11.083], [5.799, 8.831, 5.689], [4.22, 9.642, 11.406], [2.869, 7.014, 5.661], [0.916, 1.276, 16.026], [7.788, 0.97, 8.739], [6.238, 1.427, 8.528], [0.658, 9.84, 6.112], [8.095, 4.242, 9.945], [2.009, 0.063, 5.557], [10.263, 6.38, 10.004], [0.725, 9.852, 7.721], [8.179, 0.642, 10.25], [8.971, 10.391, 12.504], [3.978, 0.544, 7.345], [3.627, 3.347, 5.97], [9.667, 6.503, 11.515], [10.418, 1.809, 11.445], [5.976, 8.555, 7.282], [4.214, 4.76, 5.371], [7.401, 4.099, 7.481], [2.486, 5.79, 12.925], [8.754, 7.836, 11.528], [4.064, 1.726, 9.689], [7.965, 4.06, 11.558], [0.986, 5.898, 9.03], [8.912, 1.217, 11.582], [4.453, 5.954, 11.327], [1.503, 10.204, 9.043], [9.01, 5.147, 12.09], [4.566, 9.791, 5.206], [4.319, 6.324, 5.866], [6.768, 0.73, 21.294], [2.135, 5.473, 10.128], [6.85, 4.469, 23.346], [9.438, 2.715, 24.444], [4.187, 9.718, 24.437], [1.458, 3.102, 15.605], [9.44, 9.715, 24.442], [8.291, 0.969, 24.87], [5.441, 6.216, 22.861], [2.719, 6.218, 23.057], [1.604, 4.468, 23.348], [5.926, 6.339, 20.769], [4.334, 7.697, 20.93], [0.982, 4.013, 19.234], [9.437, 6.214, 24.444], [5.481, 4.471, 24.821], [6.663, 9.488, 11.745], [9.744, 4.595, 19.988], [0.231, 7.97, 24.81], [0.498, 2.116, 18.742], [6.608, 4.472, 21.21], [1.604, 7.969, 23.341], [6.464, 10.156, 19.225], [8.289, 4.468, 24.872], [7.84, 8.435, 13.9], [0.23, 4.464, 24.818], [3.485, 9.569, 19.535], [4.287, 5.198, 20.233], [10.277, 0.792, 17.533], [4.578, 1.868, 16.728], [2.676, 2.958, 19.827], [6.853, 7.963, 23.342], [3.331, 2.728, 15.481], [2.717, 2.72, 23.06], [4.264, 1.082, 20.679], [1.388, 7.906, 21.155], [5.193, 7.422, 15.089], [0.192, 2.71, 22.862], [2.797, 6.648, 20.214], [7.971, 6.214, 23.05], [6.703, 8.13, 21.275], [5.438, 2.726, 22.861], [6.854, 0.968, 23.342], [2.716, 9.719, 23.049], [10.439, 9.607, 20.662], [5.48, 0.97, 24.809], [1.945, 6.577, 16.991], [2.409, 0.97, 19.607], [8.291, 7.961, 24.87], [8.87, 0.332, 19.911], [7.966, 2.72, 23.056], [3.04, 7.972, 24.868], [1.622, 5.058, 21.032], [4.187, 2.72, 24.447], [0.728, 10.011, 18.827], [1.601, 0.968, 23.343], [3.357, 7.11, 18.341], [3.04, 0.967, 24.868], [1.078, 6.534, 15.015], [0.189, 9.719, 22.857], [5.481, 7.969, 24.813], [3.681, 9.169, 17.596], [5.184, 9.593, 20.776], [3.04, 4.472, 24.878], [4.189, 6.219, 24.446], [10.309, 6.285, 20.777], [5.44, 9.714, 22.854], [6.58, 2.132, 16.446], [9.362, 7.96, 20.47], [1.32, 4.336, 17.15], [0.196, 6.214, 22.863], [1.326, 0.621, 21.22], [0.231, 0.963, 24.816], [7.963, 9.716, 23.06], [5.374, 10.136, 12.298], [5.59, 8.168, 17.665], [9.093, 2.301, 16.228], [1.127, 5.786, 13.723], [3.17, 0.759, 17.672], [1.042, 6.246, 18.916], [7.125, 2.122, 19.321], [0.879, 9.986, 10.567], [6.875, 6.378, 18.946], [6.51, 4.522, 12.027], [4.819, 3.055, 18.283], [4.929, 5.92, 15.454], [2.122, 8.51, 16.625], [5.052, 3.069, 20.314], [3.465, 5.794, 15.926], [7.384, 0.738, 19.857], [7.87, 1.41, 16.103], [5.277, 1.168, 11.997], [5.184, 9.856, 13.735], [0.818, 4.3, 13.962], [6.607, 9.118, 15.506], [0.291, 6.639, 12.698], [7.586, 0.606, 14.81], [5.756, 5.747, 16.865], [7.653, 7.417, 16.705], [8.271, 0.208, 17.086], [5.359, 4.913, 14.491], [6.508, 6.92, 17.591]]}, "structure_after_r2SCAN": {"cell_angstrom": [10.5, 10.5, 30.0], "elements": "Si O Si O O Si Si O Si O O O O Si O Si O O O O Si O Si O O Si Si Si O O O O Si O O Si O O O Si O O O Si O Si O O O O O O O Si Si O O O O O O O Si Si Si O Si O O Si O O Hf Hf Hf Hf Hf O O O Hf Hf O Hf Hf O O O O O O Hf O O O O O O Hf Hf O Hf O O O O O O Hf O O O Hf O Hf O Hf Hf O O O O O Hf O Hf O O O O O Hf Hf O Hf Hf O O O O O O O O P O O P O O O O O O O P O Pa O P P O O O Pa O O O O O O P", "tags": "1111001010010000000001011110000101010010101000101011001100011111111100112221222221112211211212121111121211121212221211212212121212211221211121221111111111111111111111111111", "positions_angstrom": [[6.97, 4.747, 8.902], [4.066, 3.511, 11.635], [1.207, 1.135, 10.829], [4.878, 10.705, 16.318], [0.617, 8.298, 5.614], [5.634, 7.336, 8.295], [5.16, 4.59, 11.162], [6.863, 6.361, 8.744], [8.119, 9.16, 12.53], [8.092, 10.269, 7.69], [0.619, 5.64, 5.75], [4.962, 7.957, 9.603], [3.835, 1.949, 5.124], [0.667, 4.243, 6.58], [4.625, 6.351, 7.469], [8.202, 0.136, 6.096], [4.425, 3.103, 7.365], [7.179, 9.641, 5.284], [0.771, 4.534, 8.178], [8.822, 2.155, 8.325], [4.677, 1.736, 8.204], [2.508, 1.437, 11.743], [8.435, 2.931, 6.958], [2.908, 9.409, 9.056], [5.562, 4.292, 9.596], [2.848, 6.236, 11.406], [3.952, 1.974, 11.246], [1.352, 7.004, 6.21], [7.817, 1.752, 5.973], [5.42, 7.312, 5.122], [9.778, 3.491, 6.258], [1.558, 1.351, 9.225], [3.579, 0.453, 5.767], [8.172, 2.64, 12.093], [2.006, 3.444, 6.147], [3.69, 8.679, 10.247], [9.753, 10.49, 5.616], [1.272, 7.04, 7.843], [2.659, 7.806, 11.108], [5.799, 8.831, 5.689], [4.254, 9.726, 11.338], [2.869, 7.014, 5.661], [0.636, 1.574, 16.202], [7.788, 0.97, 8.739], [6.238, 1.427, 8.528], [0.658, 9.84, 6.112], [8.095, 4.269, 9.955], [2.009, 0.063, 5.557], [10.227, 6.46, 9.995], [0.725, 9.852, 7.721], [8.174, 0.703, 10.259], [9.014, 10.515, 12.513], [3.978, 0.544, 7.345], [3.627, 3.347, 5.97], [9.644, 6.635, 11.523], [10.42, 1.904, 11.346], [5.976, 8.555, 7.282], [4.214, 4.76, 5.371], [7.401, 4.099, 7.481], [2.437, 5.814, 12.925], [8.725, 7.965, 11.603], [4.049, 1.768, 9.671], [7.962, 4.151, 11.578], [0.951, 5.917, 9.04], [8.923, 1.315, 11.571], [4.428, 5.997, 11.315], [1.511, 10.214, 9.039], [8.972, 5.283, 12.08], [4.566, 9.791, 5.206], [4.319, 6.324, 5.866], [6.609, 1.224, 21.319], [2.096, 5.527, 10.143], [6.61, 5.006, 23.392], [9.197, 3.253, 24.491], [3.947, 10.255, 24.484], [1.139, 3.412, 15.779], [9.199, 10.252, 24.488], [8.05, 1.506, 24.916], [5.201, 6.754, 22.908], [2.479, 6.755, 23.103], [1.363, 5.006, 23.395], [5.684, 6.859, 20.844], [4.101, 8.215, 20.999], [0.782, 4.508, 19.296], [9.196, 6.751, 24.49], [5.241, 5.008, 24.867], [6.68, 9.612, 11.762], [9.537, 5.125, 20.007], [-0.01, 8.508, 24.857], [0.275, 2.631, 18.747], [6.342, 4.983, 21.248], [1.363, 8.506, 23.387], [6.224, 10.643, 19.25], [8.049, 5.006, 24.919], [7.779, 8.753, 14.019], [-0.01, 5.001, 24.865], [3.289, 10.059, 19.566], [4.07, 5.696, 20.263], [9.954, 1.216, 17.706], [4.362, 2.32, 16.735], [2.488, 3.443, 19.886], [6.612, 8.5, 23.389], [3.012, 3.12, 15.55], [2.476, 3.258, 23.107], [4.067, 1.597, 20.717], [1.153, 8.438, 21.187], [5.28, 7.748, 15.107], [-0.048, 3.248, 22.909], [2.581, 7.153, 20.279], [7.731, 6.752, 23.097], [6.471, 8.656, 21.315], [5.198, 3.264, 22.907], [6.614, 1.506, 23.389], [2.476, 10.256, 23.095], [10.23, 10.099, 20.742], [5.239, 1.507, 24.856], [1.888, 6.965, 17.032], [2.217, 1.443, 19.643], [8.05, 8.498, 24.916], [8.649, 0.846, 19.807], [7.726, 3.257, 23.102], [2.8, 8.509, 24.914], [1.396, 5.569, 21.091], [3.947, 3.257, 24.493], [0.528, 10.496, 18.901], [1.361, 1.505, 23.389], [3.219, 7.595, 18.416], [2.8, 1.504, 24.914], [1.145, 6.818, 14.966], [-0.051, 10.257, 22.903], [5.241, 8.506, 24.86], [3.508, 9.628, 17.617], [4.961, 10.103, 20.837], [2.799, 5.009, 24.924], [3.948, 6.756, 24.493], [10.093, 6.802, 20.817], [5.199, 10.251, 22.9], [6.346, 2.583, 16.318], [9.143, 8.477, 20.497], [1.166, 4.795, 17.207], [-0.044, 6.751, 22.91], [1.113, 1.142, 21.244], [-0.01, 1.5, 24.863], [7.723, 10.253, 23.107], [5.368, 10.242, 12.271], [5.437, 8.604, 17.615], [8.863, 2.744, 16.143], [1.093, 5.972, 13.745], [2.995, 1.194, 17.691], [0.901, 6.719, 18.946], [6.857, 2.616, 19.332], [0.873, 10.028, 10.556], [6.727, 6.948, 19.062], [6.488, 4.575, 12.035], [4.57, 3.5, 18.286], [4.95, 6.285, 15.547], [2.013, 8.89, 16.608], [4.814, 3.58, 20.338], [3.501, 6.241, 16.054], [7.144, 1.236, 19.863], [7.646, 1.86, 16.004], [5.28, 1.266, 11.946], [5.117, 9.996, 13.699], [0.628, 4.549, 14.053], [6.493, 9.549, 15.57], [0.296, 6.795, 12.662], [7.386, 1.019, 14.724], [5.809, 6.164, 16.941], [7.596, 7.959, 16.845], [7.959, 0.654, 17.016], [5.322, 5.221, 14.618], [6.432, 7.41, 17.669]]}, "run_times": ["melt and quench of 2 cells with the learned potential PET-MAD, 64 runs (172 atoms): 2,131 to 17,304 s each on 4 vCPUs (AMD EPYC, Intel Xeon).", "r²SCAN relaxation, 128 runs (172 atoms): 285 to 2,963 s each on 16 vCPUs (AMD EPYC, Intel Xeon).", "HSE06 single point, 4 runs (172 atoms): 396 to 627 s each on 16 vCPUs (AMD EPYC)."]}